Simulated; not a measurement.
{"formula": "Sr2BiOsO6", "space_group": "C2/m", "property": "Mössbauer parameters", "of": {"nucleus": "189Os"}, "method": {"name": "r²SCAN", "program": "dft", "known_error": "These runs use the DFT code's usual PAW data, as the ground state did."}, "notes": ["The parameters are for atoms at rest. Velocities are for the γ ray of 36.2 keV. The coupling is eQVzz, for the ground level's tabulated quadrupole moment Q of +860 mb (Stone, IAEA, INDC(NDS)-0833, 2021).", "The hyperfine field rests on the calculated magnetic order, leaves out its orbital and dipolar parts, which can be as large, and isn't given as a value. It has hardly been tested at this nucleus, and may be several times off.", "The isomer shift is against a source of ¹⁸⁹Ir, from the density at the nucleus by a straight line that is fitted to the measured shifts of 5 sites. So few sites, none of them in an alloy, make the known error itself unsure, and three of them are complex ions, which we calculated in salts of our own choice. We haven't compared this nucleus's calculated couplings with measured ones.", "Spin–orbit coupling is left out, which can move the gradients at and beside Bi and Os. In our tests it moved some heavy elements' by next to nothing, and Bi's in Bi₂Se₃ by over half.", "The gradients are those of the magnetic state, whose order, uneven filling of the orbitals or slight distortion can give a site a gradient or an asymmetry that the structure's symmetry forbids.", "The gradient at Os depends on how its open d shell is filled, which spin–orbit coupling, left out here, can change. In our tests on four salts of Fe with nearly degenerate d orbitals, the splittings were mostly 1.6 to 3 times too large.", "The remaining notes are on the crystal's structure and ground state.", "With spin–orbit coupling a gap in r²SCAN is usually too narrow, so it needn't be nearer the real one than the gap without.", "The magnetic orders were compared without spin–orbit coupling, which is strong on Os, and can change which is lowest.", "r²SCAN can choose the wrong magnetic order, or give one to a crystal that really has none."], "caution": "The crystal's structure or ground state is in some doubt; see the notes after the results.", "structure": {"cell": {"a": 10.041, "b": 5.844, "c": 5.959, "beta": 124.22}, "sites": [["Sr", "4i", 0.2446, 0, 0.7287], ["Bi", "2a", 0, 0, 0], ["Os", "2d", 0, 0.5, 0.5], ["O", "4i", 0.275, 0, 0.1768], ["O", "8j", 0.0569, 0.2646, 0.3312]], "relaxed_in": "r²SCAN", "starting_structure": "a calculated one, made by putting other elements into a structure from the Materials Project or the Crystallography Open Database and relaxing it with the learned potential PET-OMat"}, "values": {"sites": {"Os": {"isomer_shift_mm_per_s": -0.01, "quadrupole_coupling_mm_per_s": -1.63, "Vzz_1e21_V_per_m2": -2.28, "asymmetry": 0.2, "Vzz_axis": "at 46° to its shortest bond (to O)", "contact_hyperfine_field_T": null}}}, "ground_state": {"method": "r²SCAN", "program": "dft", "energy_above_hull_meV_per_atom": 29, "magnetic_order": "antiferromagnetic"}, "notes_on_the_results": {"notes": ["At Os the calculation gives a contact hyperfine field of size 103.4 T.", "By Löwdin's projections in the DFT code, Os's d orbitals hold 5.71 electrons, and dxy + dx²−y² − (dxz + dyz)/2 − dz² is +0.01, with z along the axis of Vzz. These counts move charge from anions to cations, so they compare only between sites with like neighbours, and to about 0.03 electron. A positive imbalance makes Vzz more positive, but uneven p orbitals, which aren't counted, often outweigh it.", "The remaining notes are on the crystal's structure and ground state.", "Without a U, the gap in r²SCAN of a compound with moments on an open d shell can be several times too narrow."]}, "run_times": {"this_property": ["r²SCAN single point with electric field gradients (20 atoms, 150 k-points, spin-polarised): 75 s on 4 vCPUs (Intel Xeon).", "r²SCAN single point (20 atoms, 150 k-points, spin-polarised): 43 s on 16 vCPUs (Intel Xeon).", "Together these used 16 vCPU-minutes."]}}